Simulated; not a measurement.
{"formula": "HfZr3O8", "space_group": "P-1", "property": "surface energy and band edges", "of": {"face": "(1 1 2)", "termination": "2 O, with 2 O at 0.38 Å and 2 O at 0.56 Å beneath it as cut"}, "method": {"name": "r²SCAN on a slab, with HSE06 for the band edges that are marked so", "program": "dft", "known_error": "In our tests on ten faces, ionisation energies were on average 0.4 eV off in HSE06 and 0.8 in r²SCAN, and up to 1.1 and 1.7 too low (MgO), and seven faces' affinities 0.3 and 0.4 eV off on average, and up to 0.9 and 1.2; the surface energy is untested."}, "notes": ["The band edges are the crystal's own, and leave out the face's states in the gap.", "The cut breaks 11.3 Zr–O (2.05 to 2.27 Å) and 2.3 Hf–O (2.16 Å) bonds per nm², for the two new faces together.", "The slab is bare and stoichiometric. A learned potential (PET-OMat) chose its cut and starting positions, from which r²SCAN relaxed it, with its middle held. A reconstruction may have been missed.", "The values leave out spin–orbit coupling.", "The remaining notes are on the crystal's structure and ground state.", "The gap in r²SCAN is typically 20 to 30% too narrow, by our tests."], "values": {"surface_energy_J_per_m2": 1.19, "ionisation_energy_eV": 7.14, "electron_affinity_eV": 2.91, "ionisation_energy_hse06_eV": 7.85, "electron_affinity_hse06_eV": 2.56, "gap_at_face_eV": 3.9, "filled_surface_states_above_valence_top_eV": 0.33, "tensile_surface_stress_averaged_over_directions_N_per_m": 3.1, "outer_atoms_move_out_from_slab_middle_A": {"O": -0.01}}, "structure": {"cell": {"a": 5.144, "b": 5.322, "c": 10.43, "alpha": 89.94, "beta": 89.92, "gamma": 80.59}, "sites": [["Hf", "2i", 0.2236, 0.2091, 0.2291], ["Zr", "2i", 0.2233, 0.2091, 0.7292], ["Zr", "2i", 0.2245, 0.7098, 0.021], ["Zr", "2i", 0.224, 0.7095, 0.5214], ["O", "2i", 0.0488, 0.9766, 0.8782], ["O", "2i", 0.0497, 0.4786, 0.8709], ["O", "2i", 0.052, 0.9795, 0.3781], ["O", "2i", 0.0527, 0.4774, 0.3706], ["O", "2i", 0.4295, 0.3435, 0.583], ["O", "2i", 0.4305, 0.3447, 0.0842], ["O", "2i", 0.4308, 0.8467, 0.1667], ["O", "2i", 0.4322, 0.8427, 0.6669]], "relaxed_in": "r²SCAN", "starting_structure": "an ordered model of a disordered alloy, made by putting other elements into a structure from the Materials Project or the Crystallography Open Database and relaxing it with the learned potential PET-OMat", "slab": {"atoms": 144, "thickness_A": 19.0, "surface_cell": {"a": 6.77, "b": 13.12, "gamma": 91.2}}}, "ground_state": {"method": "r²SCAN", "program": "dft", "energy_above_hull_meV_per_atom": 0, "magnetic_order": "none"}, "run_times": {"this_property": ["The learned potential PET-OMat, first guess at the structure, which DFT may not use (24 atoms): 11 s on 4 vCPUs (AMD EPYC).", "The learned potential PET-OMat, screening and relaxations of candidate slabs, 4 runs: from 62 s (at most 128 atoms, 1 face) to 5.5 min (at most 128 atoms, 19 faces) on 16 vCPUs (AMD EPYC), summing to 11 min.", "r²SCAN relaxation in a fixed cell, 6 runs (cell with vacuum): from 52 s (72 atoms, 8 k-points, 7 steps) to 2.0 min (120 atoms, 8 k-points, 8 steps) on 16 vCPUs, summing to 7.9 min.", "r²SCAN single point, 12 runs: from 6 s (24 atoms, 56 k-points) to 67 s (120 atoms, 8 k-points, cell with vacuum) on 16 vCPUs, summing to 5.7 min.", "r²SCAN single point with band energies, 3 runs (cell with vacuum): from 2.4 min (144 atoms, 6 k-points, bands at 17 k-points) to 2.5 min (120 atoms, 8 k-points, bands at 22 k-points) on 16 vCPUs (AMD EPYC), summing to 7.2 min.", "r²SCAN single point with band energies, 2 runs (24 atoms, bands at 1 k-point): 7 s (18 k-points) and 8 s (24 k-points) on 4 vCPUs (AMD EPYC).", "HSE06 single point with band energies (24 atoms, 18 k-points, bands at 2 k-points): 22 s on 16 vCPUs (AMD EPYC).", "HSE06 single point (96 atoms, 2 k-points, cell with vacuum): 18 min on 32 vCPUs (AMD EPYC).", "HSE06 single point, 2 runs (72 atoms, 3 k-points, cell with vacuum): 51 to 56 min each on 16 vCPUs (AMD EPYC).", "Together these used 47 vCPU-hours.", "These runs were for 3 cuts of its faces together."]}}